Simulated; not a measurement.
{"formula": "Zr5In3S", "space_group": "P6_3/mcm", "property": "electric field gradients and quadrupole couplings", "method": {"name": "r²SCAN", "program": "dft", "known_error": "In our tests on 74 crystals, 83 quadrupole couplings of various elements lay typically 10% from the measured ones, and within 25% four times in five, though small ones can be far off."}, "notes": ["The gradients are for atoms at rest. Vzz is the tensor's principal value of largest size. A coupling is the size of eQVzz/h, for the isotope's tabulated quadrupole moment Q (Stone, IAEA, INDC(NDS)-0833, 2021). A site's number counts its element's sites in the structure's order.", "Spin–orbit coupling is left out, which can move the gradients at and beside In. In our tests it moved some heavy elements' by next to nothing, and Bi's in Bi₂Se₃ by over half."], "caution": "Some of these results are doubtful; see the notes after them.", "structure": {"cell": {"a": 8.565, "c": 6.07}, "sites": [["Zr", "4d", "1/3", "2/3", 0], ["Zr", "6g", 0.2468, 0, 0.25], ["In", "6g", 0.6014, 0, 0.25], ["S", "2b", 0, 0, 0]], "relaxed_in": "r²SCAN", "starting_structure": "a guess, made by putting other elements into another crystal's structure, and relaxing or resizing it with learned potentials"}, "values": {"sites": {"Zr1": {"Vzz_1e21_V_per_m2": -5.51, "asymmetry": 0.0, "isotope": "91Zr", "quadrupole_coupling_size_MHz": 23.5, "highest_NQR_line_MHz": 7.04}, "Zr2": {"Vzz_1e21_V_per_m2": 3.65, "asymmetry": 0.95, "isotope": "91Zr", "quadrupole_coupling_size_MHz": 15.5, "highest_NQR_line_MHz": 4.14}, "In": {"Vzz_1e21_V_per_m2": 7.94, "asymmetry": 0.47, "Vzz_axis": "along c", "isotope": "115In", "quadrupole_coupling_size_MHz": 148, "highest_NQR_line_MHz": 24.2}, "S": {"Vzz_1e21_V_per_m2": -3.12, "asymmetry": 0.0, "isotope": "33S", "quadrupole_coupling_size_MHz": 5.23, "highest_NQR_line_MHz": 2.62}}}, "ground_state": {"method": "r²SCAN", "program": "dft", "energy_above_hull_meV_per_atom": 0, "magnetic_order": "none"}, "notes_on_the_results": {"notes": ["By Löwdin's projections, In's p orbital along the axis of Vzz holds 0.82 electrons, and the two across it 0.91 each on average. These counts move charge from anions to cations, so they compare only between sites with like neighbours, and to about 0.03 electron. In our tests an imbalance of under 0.2 electron followed the gradient poorly.", "At Zr1, Zr2 and S, a coarser mesh of k-points may change the gradient by up to a quarter, or by 0.04 × 10²¹ V/m² where it is small.", "Where the asymmetry is near 1, Vzz's sign and axis say little."]}, "run_times": {"this_property": ["r²SCAN single point with electric field gradients (18 atoms, 704 k-points): 19 s on 16 vCPUs (AMD EPYC).", "r²SCAN single point with electric field gradients (18 atoms, 288 k-points): 29 s on 4 vCPUs (AMD EPYC).", "r²SCAN single point (18 atoms, 288 k-points): 61 s on 4 vCPUs (AMD EPYC).", "Together these used 11 vCPU-minutes."]}}